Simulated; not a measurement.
{"formula": "TiO(SO4)", "space_group": "Pnma", "property": "Seebeck coefficient against doping and temperature", "of": {"carriers": "electrons"}, "method": {"name": "Boltzmann equation at a constant relaxation time, on r²SCAN's bands with spin–orbit coupling", "program": "The DFT code and BoltzTraP2 26.3.1", "known_error": "In our only tests with gaps over 1 eV in r²SCAN, on three oxides and TiCoSb, whose gaps reach 2.2 eV, it fell short of all 14 measured coefficients, typically by a third. Our checks add no k-points between the lines that a note describes, so a value can occasionally be off by several times what they show, above all where many bands cross near an edge, as in a supercell."}, "notes": ["Each mass is that of one parabolic band with as many electrons and the same conductivity or Seebeck coefficient.", "While one sign of carrier conducts, the coefficient depends on how the relaxation time changes with energy, and not on its length. The second set of values has scattering in proportion to the density of states, which in doped crystals missed measurements by more, nearly always falling short, and sometimes had the wrong sign.", "The highest power factor is sought among the dopings of 10¹⁷ to 10²¹ per cm³ that give the coefficient the carriers' own sign, and leave the Fermi level within 0.5 eV of the gap.", "Doping only moves the Fermi level in the static crystal's bands, which is crude at 10²¹ per cm³. Phonon drag and polarons are left out, and whether the crystal can be so doped or so heated isn't calculated.", "The remaining notes are on the crystal's structure and ground state.", "A real form can lie above another if it is made at high pressure or temperature. DFT can also misrank two forms, as r²SCAN puts rutile above anatase, and hcp Co above bcc.", "The gap in r²SCAN is typically 20 to 30% too narrow, by our tests."], "caution": "Some of these results are doubtful; see the notes after them.", "values": {"net_doping_per_cm3": [1e+18, 1e+19, 1e+20, 1e+21], "seebeck_coefficient_microvolt_per_K": {"300 K": [-693, -494, -297, -93], "600 K": [-732, -534, -334, -128], "900 K": [-759, -561, -362, -161]}, "seebeck_coefficient_with_scattering_by_density_of_states_microvolt_per_K": {"300 K": [-672, -475, -289, -121], "600 K": [-740, -542, -343, -134], "900 K": [-755, -556, -357, -149]}, "seebeck_coefficient_by_axis_microvolt_per_K": {"a": {"300 K": [-583, -385, -188, -7], "600 K": [-659, -461, -264, -96], "900 K": [-730, -532, -336, -169]}, "b": {"300 K": [-695, -497, -299, -93], "600 K": [-732, -533, -334, -125], "900 K": [-755, -556, -357, -155]}, "c": {"300 K": [-582, -384, -187, -28], "600 K": [-827, -630, -446, -365], "900 K": [-959, -761, -564, -370]}}, "conductivity_over_relaxation_time_1e18_per_ohm_m_s": {"300 K": [0.022, 0.22, 2.2, 21], "600 K": [0.02, 0.2, 2.0, 19], "900 K": [0.017, 0.17, 1.7, 15]}, "conductivity_over_relaxation_time_by_axis_1e18_per_ohm_m_s": {"a": {"300 K": [0.00058, 0.0057, 0.049, 0.15], "600 K": [0.00025, 0.0025, 0.023, 0.13], "900 K": [0.00017, 0.0016, 0.016, 0.12]}, "b": {"300 K": [0.063, 0.63, 6.3, 62], "600 K": [0.059, 0.59, 5.9, 56], "900 K": [0.05, 0.49, 4.9, 44]}, "c": {"300 K": [0.00089, 0.0088, 0.075, 0.23], "600 K": [0.00057, 0.0057, 0.056, 0.58], "900 K": [0.0011, 0.011, 0.11, 1.4]}}, "fermi_level_above_the_conduction_band_bottom_eV": {"300 K": [-0.14, -0.08, -0.02, 0.07], "600 K": [-0.33, -0.21, -0.09, 0.06], "900 K": [-0.54, -0.36, -0.18, 0.02]}, "conductivity_mass_in_electron_masses": {"300 K": [1.3, 1.3, 1.3, 1.4], "600 K": [1.4, 1.4, 1.4, 1.5], "900 K": [1.7, 1.7, 1.7, 1.9]}, "seebeck_mass_in_electron_masses": {"300 K": [4.7, 4.7, 4.6, 3.3], "600 K": [3.2, 3.2, 3.1, 2.4], "900 K": [2.6, 2.6, 2.6, 2.3]}, "highest_power_factor_over_relaxation_time_1e10_W_per_m_K2_s": {"300 K": 27, "600 K": 36, "900 K": 41}, "doping_at_that_power_factor_per_cm3": {"300 K": 4e+20, "600 K": 5e+20, "900 K": 7e+20}, "seebeck_coefficient_at_that_power_factor_microvolt_per_K": {"300 K": -181, "600 K": -188, "900 K": -191}, "gap_of_these_bands_eV": 2.59}, "structure": {"cell": {"a": 11.115, "b": 5.254, "c": 6.585}, "sites": [["Ti", "4c", 0.0563, 0.25, 0.1564], ["S", "4c", 0.3449, 0.25, 0.9768], ["O", "4a", 0, 0, 0], ["O", "4c", 0.2146, 0.25, 0.0205], ["O", "4c", 0.4081, 0.25, 0.1741], ["O", "8d", 0.1257, 0.5189, 0.3641]], "relaxed_in": "r²SCAN", "starting_structure": "a measured one from the Crystallography Open Database"}, "ground_state": {"method": "r²SCAN", "program": "dft", "energy_above_hull_meV_per_atom": 6, "magnetic_order": "none"}, "notes_on_the_results": {"notes": ["The bands have a gap of 2.59 eV, against a gap of 2.60 eV without spin–orbit coupling.", "Within 0.3 eV of their bottom, the conduction bands have minima at Γ (one valley), at the zone-boundary point k = (0.5, 0, 0) (one valley, 0.03 eV higher) and at the zone-boundary point k = (0.5, 0, 0) (one valley, shared by 2 bands, 0.26 eV higher). Here k is in the reciprocal axes of the conventional cell. Valleys with a barrier of under 15 meV between them count as one. Where two bands cross, the interpolation can make the crossing look like a valley.", "The sums count the calculated bands' states within 1.2 eV of the band edges, with BoltzTraP2's limit on the Fermi function's argument (fd._FD_XMAX) set to 60. For the second set, our script finds the mean squared velocity at each energy in bins of 0.005 meV, on up to eight randomly shifted k-meshes.", "BoltzTraP2 interpolated the bands from 338 k-points that symmetry leaves distinct, and misses further points near the edges by about 1 meV. The crystal's lattice planes lie up to 11.1 Å apart, so each k-point near a band edge was put on a line of 12 across the zone, at right angles to those planes. As a check, the sums were repeated with lines of half as many, and with a Fourier series that is smoother from one line to the next, each time with other random shifts. That changes the given tables of Seebeck coefficients and conductivities by 3% or less, with a coefficient's size taken as at least 86 μV/K and at most 500.", "The values without an axis are for grains of all orientations side by side. It can conduct under 5% as well along a and along c as it does at best, so the coefficient there is of little use.", "The remaining notes are on the crystal's structure and ground state.", "Its volume ends 6% larger than in the measured structure from which it began, which is beyond the usual error.", "The crystal lies 6 meV per atom above another structure of this formula, one from the Materials Project in space group C2/c."]}, "run_times": {"this_property": ["r²SCAN+SOC single point with band energies, 4 runs (28 atoms, 24 k-points): from 26 s (bands at 28 k-points) to 11 min (bands at 91 k-points) on 16 vCPUs, summing to 15 min.", "BoltzTraP2, band interpolation and Boltzmann transport, 3 runs (28 atoms, 20 bands): from 13 s (271 irreducible k-points) to 23 s (338 irreducible k-points) on 4 vCPUs (AMD EPYC), summing to 54 s.", "BoltzTraP2, band interpolation and search for valleys (28 atoms, 20 bands, 253 irreducible k-points): 2 s on 4 vCPUs (AMD EPYC).", "Together these used 4.1 vCPU-hours."]}}